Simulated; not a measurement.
{"formula": "Ca2PtSnO6", "space_group": "P2_1/c", "property": "point defect", "of": {"defect": "N on O's site", "site": ["O", "4e", 0.1398, 0.2014, 0.4462]}, "method": {"name": "DD-RSH-CAM supercell at one k-point, with the atoms held where r²SCAN left them after a search in PBEsol, and corrected for its size", "program": "VASP 6.6.1, with our DFT code for the band gap and the permittivities, and pydefect 0.10.1 for the correction", "known_error": "Four deep acceptors' levels were 0.4 to 1.2 eV deeper than measured."}, "notes": ["Only the nearest neighbours are listed, so longer bonds may be left out.", "The remaining notes are on the crystal's structure and ground state.", "In our tests on compounds of Rh, Ir, Pd, Pt or Au with oxygen or a halogen, the gap in r²SCAN was typically 30 to 50% narrower than HSE06's, which may itself be too wide."], "caution": "Some of these results are doubtful; see the notes after them.", "structure": {"cell": {"a": 5.456, "b": 5.64, "c": 9.451, "beta": 124.56}, "sites": [["Ca", "4e", 0.2319, 0.0589, 0.7487], ["Pt", "2a", 0, 0, 0], ["Sn", "2d", 0.5, 0, 0.5], ["O", "4e", 0.1398, 0.2014, 0.4462], ["O", "4e", 0.245, 0.6999, 0.4441], ["O", "4e", 0.3537, 0.0382, 0.2471]], "relaxed_in": "r²SCAN", "starting_structure": "a calculated one from the Alexandria database"}, "values": {"host_band_gap_eV": 3.7, "stable_charges": null, "transition_levels": [{"charges": "+2/0", "above_valence_band_eV": null, "below_conduction_band_eV": null}, {"charges": "0/-1", "above_valence_band_eV": 2.64, "below_conduction_band_eV": 1.07}]}, "ground_state": {"method": "r²SCAN", "program": "our DFT code", "energy_above_hull_meV_per_atom": 37, "magnetic_order": "none"}, "notes_on_the_results": {"notes": ["Charges from +3 to −1 were calculated, in a supercell of 80 atoms whose images lie 10.9 Å apart. There, at one mean-value k-point, away from Γ, VASP relaxed 18 defect structures with PBEsol, and then, with r²SCAN, the best at each charge that the defect held. A relaxation stops, often at its first step in the second functional, once it is predicted to gain under 4 meV more in the first or 8 meV in the second, and that gain is counted. One that runs out of steps may have up to 50 meV left. The size correction (after Kumagai and Oba) uses a static permittivity of 12.8 to 15.7 by axis. Of three sites it is on the one that is lowest at a charge of −1, by 0.00 and 0.05 eV in PBEsol. Its other charges were started only there, and on another site its levels may differ.", "VASP then ran DD-RSH-CAM on four of the defect's structures and on the perfect cell, with the atoms held. Those are the states that were stable in r²SCAN or might become so, and the hybrid hasn't tested any other charge. The valence-band top is the perfect cell's highest level, moved by r²SCAN's step from its k-point to the true top, and the gap of 3.7 eV is DD-RSH-CAM's by our DFT code. These values leave out spin–orbit coupling, which narrows the ground state's gap by 0.09 eV. DD-RSH-CAM's share of exact exchange falls from 100% at short range to 18% at long range, which is the inverse of the crystal's electronic permittivity, and is half way between at 0.3 Å. Where a band edge is made of d levels whose shell isn't full, DD-RSH-CAM's gap can be far too wide: by 1 to 3 eV in the monoxides from MnO to NiO (Liu et al., 2020, J. Phys.: Condens. Matter 32, 015502). In our tests it is 0.7 eV too wide in TiO₂, whose shell is empty, and in LiCoO₂, whose cobalt has no moment, it is 6.5 eV where HSE06 gives 4.2.", "At a charge of +1 it was run only without spin, between two states that have spin. So a lower state there may have been missed, and the level that skips it isn't settled.", "As the Fermi level rises through the gap, the defect's charge seems to go from +2 to 0, then −1. (+2/0) isn't settled, and came out 1.08 eV above the valence-band top and 2.62 eV below the conduction-band bottom. It takes more than one electron at once (negative U), and there the charge +1 lies 1.05 eV higher. (0/−1) lies 2.64 eV above the valence-band top and 1.07 eV below the conduction-band bottom.", "Counting from the valence-band top, the study from r²SCAN's energies, in HSE06's gap of 2.8 eV, has (+1/0) at 0.51 eV; (0/−1) at 1.85 eV. That puts (+1/0) 2.25 eV and (0/−1) 0.91 eV below HSE06's conduction-band bottom.", "At a charge of −1, it has 1 Pt at 1.99 Å, 1 Sn at 2.03 Å and 3 Ca at 2.30 to 2.65 Å, where O had 1 Pt at 2.03 Å, 1 Sn at 2.07 Å and 3 Ca at 2.33 to 2.73 Å. At a charge of 0, with one unpaired electron and 77% of the atoms' spin on one N, it has 1 Pt at 1.94 Å, 1 Sn at 2.13 Å and 3 Ca at 2.37 to 2.79 Å, where O had 1 Pt at 2.03 Å, 1 Sn at 2.07 Å and 3 Ca at 2.33 to 2.73 Å. At a charge of +2, with one unpaired electron and 71% of the atoms' spin on one N, it has 1 O at 1.39 Å, 1 Pt at 1.93 Å, 1 Sn at 2.27 Å and 1 Ca at 2.64 Å, where O had 1 Pt at 2.03 Å, 1 Sn at 2.07 Å and 3 Ca at 2.33 to 2.73 Å (of which 2 Ca are now 2.94 to 2.98 Å away), and lies 0.6 Å off the site, and one O atom has moved 0.9 Å towards the defect's site.", "At a charge of +2, DD-RSH-CAM leaves a force of 2.0 eV/Å, net of any in the perfect cell, on an atom, so that state might gain up to some tenths of an eV by relaxing."]}, "run_times": {"this_property": ["Our DFT code, r²SCAN DFPT permittivity and Born charges with their ground state (20 atoms, 72 k-points, further k-points of its own for the field's response): 52 s on 16 vCPUs (Intel Xeon).", "Our DFT code, RPA@r²SCAN dielectric matrix at one q-point with its ground state (20 atoms, 2 k-points, 999 empty bands, 150 eV screening cutoff): 11 s on 16 vCPUs (AMD EPYC).", "Our DFT code, DD-RSH-CAM single point (20 atoms, 40 k-points): 1.8 min on 16 vCPUs (Intel Xeon).", "Our DFT code, DD-RSH-CAM's screened stand-in single point with band energies (20 atoms, 40 k-points, bands at 2 k-points): 2.1 min on 16 vCPUs (AMD EPYC).", "Our DFT code, r²SCAN single point (20 atoms, 36 k-points): 11 s on 4 vCPUs (AMD EPYC).", "Our DFT code, HSE06 single point with band energies (20 atoms, 40 k-points, bands at 2 k-points): 87 s on 16 vCPUs (AMD EPYC).", "Our DFT code, r²SCAN single point with band energies (20 atoms, 72 k-points, bands at 4 k-points): 14 s on 4 vCPUs (AMD EPYC).", "Our DFT code, r²SCAN DFPT Γ-point phonons, permittivity and Born charges with their ground state (20 atoms, 72 k-points, further k-points of its own for the field's response): 91 s on 16 vCPUs (AMD EPYC).", "pydefect, finite-size charge corrections, 23 runs: 2 to 3 s each on 4 vCPUs (AMD EPYC), summing to 54 s.", "Its runs, timed or not, include those on the perfect crystal, and the semilocal search for the defect's structures."]}}